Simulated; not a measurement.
{"formula": "KAuS", "space_group": "Cmcm", "property": "Seebeck coefficient against doping and temperature", "of": {"carriers": "electrons"}, "method": {"name": "Boltzmann equation at a constant relaxation time, on r²SCAN's bands with spin–orbit coupling and without rVV10", "program": "The DFT code and BoltzTraP2 26.3.1", "known_error": "In our only tests with gaps over 1 eV in r²SCAN, on three oxides and TiCoSb, whose gaps reach 2.2 eV, it fell short of all 14 measured coefficients, typically by a third."}, "notes": ["BoltzTraP2 interpolated the bands from 224 k-points that symmetry leaves distinct, and misses further points near the edges by about 1 meV.", "Each mass is that of one parabolic band with as many electrons and the same conductivity or Seebeck coefficient.", "The values without an axis are for grains of all orientations side by side.", "While one sign of carrier conducts, the coefficient depends on how the relaxation time changes with energy, and not on its length. The second set of values has scattering in proportion to the density of states, which in doped crystals missed measurements by more, nearly always falling short, and sometimes had the wrong sign.", "Doping only moves the Fermi level in the static crystal's bands, which is crude at 10²¹ per cm³. Phonon drag and polarons are left out, and whether the crystal can be so doped or so heated isn't calculated.", "The remaining notes are on the crystal's structure and ground state.", "The gap in r²SCAN+rVV10 is typically 20 to 30% too narrow, by our tests.", "With spin–orbit coupling a gap in r²SCAN+rVV10 is usually too narrow, so it needn't be nearer the real one than the gap without."], "caution": "Some of these results are doubtful; see the notes after them.", "structure": {"cell": {"a": 6.237, "b": 7.841, "c": 6.446}, "sites": [["K", "4c", 0, 0.3723, 0.25], ["Au", "4a", 0, 0, 0], ["S", "4c", 0, 0.7872, 0.25]], "relaxed_in": "r²SCAN+rVV10", "starting_structure": "a measured one from the Crystallography Open Database"}, "values": {"net_doping_per_cm3": [1e+18, 1e+19, 1e+20, 1e+21], "seebeck_coefficient_microvolt_per_K": {"300 K": [-454, -258, -90, -33], "600 K": [-537, -340, -156, -68], "900 K": [-596, -398, -211, -104]}, "seebeck_coefficient_with_scattering_by_density_of_states_microvolt_per_K": {"300 K": [-420, -225, -61, 4], "600 K": [-494, -297, -112, 7], "900 K": [-538, -341, -150, -4]}, "seebeck_coefficient_by_axis_microvolt_per_K": {"a": {"300 K": [-443, -247, -78, -40], "600 K": [-522, -325, -142, -80], "900 K": [-583, -386, -202, -120]}, "b": {"300 K": [-483, -286, -107, -38], "600 K": [-566, -368, -179, -81], "900 K": [-627, -430, -240, -124]}, "c": {"300 K": [-452, -256, -88, -29], "600 K": [-534, -337, -152, -59], "900 K": [-590, -392, -204, -92]}}, "conductivity_over_relaxation_time_1e18_per_ohm_m_s": {"300 K": [0.052, 0.52, 5.0, 37], "600 K": [0.05, 0.5, 4.8, 36], "900 K": [0.047, 0.46, 4.5, 35]}, "conductivity_over_relaxation_time_by_axis_1e18_per_ohm_m_s": {"a": {"300 K": [0.03, 0.29, 2.5, 16], "600 K": [0.026, 0.25, 2.3, 16], "900 K": [0.022, 0.22, 2.1, 15]}, "b": {"300 K": [0.021, 0.21, 2.6, 29], "600 K": [0.025, 0.25, 2.7, 29], "900 K": [0.027, 0.27, 2.8, 28]}, "c": {"300 K": [0.11, 1.1, 10, 67], "600 K": [0.099, 0.99, 9.4, 64], "900 K": [0.091, 0.91, 8.6, 60]}}, "fermi_level_above_the_conduction_band_bottom_eV": {"300 K": [-0.08, -0.01, 0.1, 0.42], "600 K": [-0.2, -0.08, 0.07, 0.4], "900 K": [-0.35, -0.17, 0.04, 0.37]}, "conductivity_mass_in_electron_masses": {"300 K": [0.54, 0.54, 0.56, 0.76], "600 K": [0.56, 0.57, 0.59, 0.78], "900 K": [0.6, 0.61, 0.63, 0.82]}, "seebeck_mass_in_electron_masses": {"300 K": [0.74, 0.73, 0.68, 1.1], "600 K": [0.7, 0.7, 0.69, 1.2], "900 K": [0.74, 0.74, 0.76, 1.3]}, "highest_power_factor_over_relaxation_time_1e10_W_per_m_K2_s": {"300 K": 4.6, "600 K": 17, "900 K": 38}, "doping_at_that_power_factor_per_cm3": {"300 K": 4e+19, "600 K": 1e+21, "900 K": 1e+21}, "seebeck_coefficient_at_that_power_factor_microvolt_per_K": {"300 K": -149, "600 K": -68, "900 K": -104}, "with_a_coefficient_of_at_least_100_microvolt_per_K": {"highest_power_factor_over_relaxation_time_1e10_W_per_m_K2_s": {"600 K": 12}, "doping_at_that_power_factor_per_cm3": {"600 K": 1e+20}, "seebeck_coefficient_at_that_power_factor_microvolt_per_K": {"600 K": -140}}, "gap_of_these_bands_eV": 2.26}, "ground_state": {"method": "r²SCAN+rVV10", "program": "dft", "energy_above_hull_meV_per_atom": 0, "magnetic_order": "none"}, "notes_on_the_results": {"notes": ["The bands have a gap of 2.26 eV, against a gap of 2.42 eV without spin–orbit coupling.", "Within 0.3 eV of their bottom, the conduction bands have minima at Γ (one valley).", "The highest power factor is sought among the dopings of 10¹⁷ to 10²¹ per cm³ that give the coefficient the carriers' own sign, and leave the Fermi level within 0.5 eV of the gap. At 600 and 900 K it is still rising at one of those limits. At 600 K its coefficient is under 100 μV/K in size, so the carriers' own conduction of heat would leave a poor thermoelectric.", "The remaining notes are on the crystal's structure and ground state.", "Only estimates put some other structures of this formula higher, so one may still be lower. They rest partly on a stored DFT result in the DFT code's r²SCAN, shifted by a fit to the scale of the DFT code's r²SCAN+rVV10, and partly on a structure that a learned potential relaxed, and DFT didn't."]}, "run_times": {"this_property": ["r²SCAN single point, 2 runs (6 atoms): 5 s (60 k-points) and 7 s (240 k-points) on 4 vCPUs (AMD EPYC).", "r²SCAN single point with band energies, 3 runs (6 atoms, 60 k-points): from 5 s (bands at 10 k-points) to 11 s (bands at 79 k-points) on 4 vCPUs (AMD EPYC), summing to 22 s.", "r²SCAN+SOC single point with band energies, 3 runs (6 atoms, 60 k-points): from 9 s (bands at 48 k-points) to 15 s (bands at 130 k-points) on 16 vCPUs (AMD EPYC), summing to 34 s.", "BoltzTraP2, band interpolation and Boltzmann transport (6 atoms, 5 bands, 224 irreducible k-points): 5 s on 4 vCPUs (AMD EPYC).", "BoltzTraP2, band interpolation and search for valleys (6 atoms, 5 bands, 224 irreducible k-points): 3 s on 4 vCPUs (AMD EPYC).", "Together these used 12 vCPU-minutes."]}}